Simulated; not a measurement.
{"formula": "C16H17BrN2O4", "space_group": "P-1", "property": "electric field gradients and quadrupole couplings", "method": {"name": "r²SCAN+rVV10", "program": "dft", "known_error": "In our tests on 74 crystals, 83 quadrupole couplings of various elements lay typically 10% from the measured ones, and within 25% four times in five, though small ones can be far off."}, "notes": ["The gradients are for atoms at rest. Vzz is the tensor's principal value of largest size. A coupling is the size of eQVzz/h, for the isotope's tabulated quadrupole moment Q (Stone, IAEA, INDC(NDS)-0833, 2021). A site's number counts its element's sites in the structure's order.", "Our tests had no ²H, and no ¹⁴N in a molecule. Where water or a CH₃, NH₃ or NH₄ group turns, a measured coupling is an average, and can be far smaller.", "The remaining notes are on the crystal's structure and ground state.", "In a crystal of molecules, the gap in r²SCAN+rVV10 was typically 35 to 45% narrower than by G₀W₀ in our tests."], "caution": "Some of these results are doubtful; see the notes after them.", "values": {"sites": {"C1": {"Vzz_1e21_V_per_m2": -3.23, "asymmetry": 0.95}, "C2": {"Vzz_1e21_V_per_m2": -1.61, "asymmetry": 0.91}, "C3": {"Vzz_1e21_V_per_m2": -3.02, "asymmetry": 0.35}, "C4": {"Vzz_1e21_V_per_m2": 1.41, "asymmetry": 0.16}, "C5": {"Vzz_1e21_V_per_m2": 1.72, "asymmetry": 0.21}, "C6": {"Vzz_1e21_V_per_m2": -2.9, "asymmetry": 0.46}, "C7": {"Vzz_1e21_V_per_m2": -2.68, "asymmetry": 0.89}, "C8": {"Vzz_1e21_V_per_m2": 2.6, "asymmetry": 0.13}, "C9": {"Vzz_1e21_V_per_m2": 2.33, "asymmetry": 0.31}, "C10": {"Vzz_1e21_V_per_m2": 4.81, "asymmetry": 0.2}, "C11": {"Vzz_1e21_V_per_m2": 4.56, "asymmetry": 0.44}, "C12": {"Vzz_1e21_V_per_m2": 3.22, "asymmetry": 0.16}, "C13": {"Vzz_1e21_V_per_m2": 4.77, "asymmetry": 0.11}, "C14": {"Vzz_1e21_V_per_m2": 3.79, "asymmetry": 0.64}, "C15": {"Vzz_1e21_V_per_m2": -0.97, "asymmetry": 0.94}, "C16": {"Vzz_1e21_V_per_m2": -0.65, "asymmetry": 0.94}, "H1": {"Vzz_1e21_V_per_m2": 2.71, "asymmetry": 0.09, "isotope": "2H", "quadrupole_coupling_size_MHz": 0.187, "highest_NQR_line_MHz": 0.145}, "H2": {"Vzz_1e21_V_per_m2": 2.68, "asymmetry": 0.09, "isotope": "2H", "quadrupole_coupling_size_MHz": 0.185, "highest_NQR_line_MHz": 0.143}, "H3": {"Vzz_1e21_V_per_m2": 2.9, "asymmetry": 0.1, "isotope": "2H", "quadrupole_coupling_size_MHz": 0.2, "highest_NQR_line_MHz": 0.155}, "H4": {"Vzz_1e21_V_per_m2": 2.58, "asymmetry": 0.04, "isotope": "2H", "quadrupole_coupling_size_MHz": 0.178, "highest_NQR_line_MHz": 0.136}, "H5": {"Vzz_1e21_V_per_m2": 2.72, "asymmetry": 0.05, "isotope": "2H", "quadrupole_coupling_size_MHz": 0.188, "highest_NQR_line_MHz": 0.144}, "H6": {"Vzz_1e21_V_per_m2": 2.97, "asymmetry": 0.06, "isotope": "2H", "quadrupole_coupling_size_MHz": 0.205, "highest_NQR_line_MHz": 0.157}, "H7": {"Vzz_1e21_V_per_m2": 2.86, "asymmetry": 0.07, "isotope": "2H", "quadrupole_coupling_size_MHz": 0.198, "highest_NQR_line_MHz": 0.152}, "H8": {"Vzz_1e21_V_per_m2": 2.62, "asymmetry": 0.06, "isotope": "2H", "quadrupole_coupling_size_MHz": 0.181, "highest_NQR_line_MHz": 0.138}, "H9": {"Vzz_1e21_V_per_m2": 2.67, "asymmetry": 0.08, "isotope": "2H", "quadrupole_coupling_size_MHz": 0.184, "highest_NQR_line_MHz": 0.142}, "H10": {"Vzz_1e21_V_per_m2": 2.7, "asymmetry": 0.09, "isotope": "2H", "quadrupole_coupling_size_MHz": 0.186, "highest_NQR_line_MHz": 0.144}, "H11": {"Vzz_1e21_V_per_m2": 2.76, "asymmetry": 0.03, "isotope": "2H", "quadrupole_coupling_size_MHz": 0.191, "highest_NQR_line_MHz": 0.145}, "H12": {"Vzz_1e21_V_per_m2": 2.76, "asymmetry": 0.1, "isotope": "2H", "quadrupole_coupling_size_MHz": 0.191, "highest_NQR_line_MHz": 0.148}, "H13": {"Vzz_1e21_V_per_m2": 2.83, "asymmetry": 0.04, "isotope": "2H", "quadrupole_coupling_size_MHz": 0.196, "highest_NQR_line_MHz": 0.149}, "H14": {"Vzz_1e21_V_per_m2": 2.54, "asymmetry": 0.09, "isotope": "2H", "quadrupole_coupling_size_MHz": 0.176, "highest_NQR_line_MHz": 0.136}, "H15": {"Vzz_1e21_V_per_m2": 2.73, "asymmetry": 0.01, "isotope": "2H", "quadrupole_coupling_size_MHz": 0.189, "highest_NQR_line_MHz": 0.142}, "H16": {"Vzz_1e21_V_per_m2": 2.73, "asymmetry": 0.03, "isotope": "2H", "quadrupole_coupling_size_MHz": 0.189, "highest_NQR_line_MHz": 0.143}, "H17": {"Vzz_1e21_V_per_m2": 2.82, "asymmetry": 0.01, "isotope": "2H", "quadrupole_coupling_size_MHz": 0.195, "highest_NQR_line_MHz": 0.147}, "O1": {"Vzz_1e21_V_per_m2": 17.1, "asymmetry": 0.63, "isotope": "17O", "quadrupole_coupling_size_MHz": 10.6, "highest_NQR_line_MHz": 2.98}, "O2": {"Vzz_1e21_V_per_m2": 13.5, "asymmetry": 0.11, "isotope": "17O", "quadrupole_coupling_size_MHz": 8.37, "highest_NQR_line_MHz": 2.51}, "O3": {"Vzz_1e21_V_per_m2": 17.5, "asymmetry": 0.68, "isotope": "17O", "quadrupole_coupling_size_MHz": 10.8, "highest_NQR_line_MHz": 3.03}, "O4": {"Vzz_1e21_V_per_m2": -14.4, "asymmetry": 0.21, "isotope": "17O", "quadrupole_coupling_size_MHz": 8.89, "highest_NQR_line_MHz": 2.64}, "N1": {"Vzz_1e21_V_per_m2": -8.02, "asymmetry": 0.12, "isotope": "14N", "quadrupole_coupling_size_MHz": 3.96, "highest_NQR_line_MHz": 3.1}, "N2": {"Vzz_1e21_V_per_m2": -9.5, "asymmetry": 0.15, "isotope": "14N", "quadrupole_coupling_size_MHz": 4.7, "highest_NQR_line_MHz": 3.7}, "Br": {"Vzz_1e21_V_per_m2": 74.0, "asymmetry": 0.05, "Vzz_axis": "towards a neighbouring C", "isotope": "79Br", "quadrupole_coupling_size_MHz": 553, "highest_NQR_line_MHz": 276}}}, "structure": {"cell": {"a": 8.914, "b": 9.137, "c": 10.671, "alpha": 82.07, "beta": 72.46, "gamma": 66.58}, "sites": [["C", "2i", 0.0114, 0.3355, 0.3657], ["C", "2i", 0.0116, 0.28, 0.4988], ["C", "2i", 0.0152, 0.1779, 0.7583], ["C", "2i", 0.0941, 0.6368, 0.7129], ["C", "2i", 0.105, 0.7876, 0.4249], ["C", "2i", 0.1027, 0.8397, 0.2969], ["C", "2i", 0.1121, 0.4262, 0.1727], ["C", "2i", 0.1298, 0.2923, 0.5532], ["C", "2i", 0.1314, 0.2422, 0.6817], ["C", "2i", 0.1368, 0.1297, 0.936], ["C", "2i", 0.2296, 0.4824, 0.071], ["C", "2i", 0.2663, 0.7912, 0.7251], ["C", "2i", 0.3129, 0.9475, 0.2734], ["C", "2i", 0.4008, 0.5233, 0.6567], ["C", "2i", 0.4564, 0.7558, 0.6691], ["C", "2i", 0.4648, 0.4261, 0.3268], ["H", "2i", 0.1133, 0.0802, 0.0352], ["H", "2i", 0.1295, 0.2517, 0.937], ["H", "2i", 0.1972, 0.7981, 0.4661], ["H", "2i", 0.1751, 0.5341, -0.0109], ["H", "2i", 0.1867, 0.9008, 0.6853], ["H", "2i", 0.2205, 0.3434, 0.4967], ["H", "2i", 0.2235, 0.2567, 0.7204], ["H", "2i", 0.2256, 0.7969, 0.8329], ["H", "2i", 0.2387, 1.0201, 0.3608], ["H", "2i", 0.263, 0.0559, 0.8774], ["H", "2i", 0.2694, 0.5627, 0.1072], ["H", "2i", 0.3721, 0.0157, 0.1975], ["H", "2i", 0.3448, 0.481, 0.3998], ["H", "2i", 0.4096, 0.8381, 0.2984], ["H", "2i", 0.4468, 0.4715, 0.2296], ["H", "2i", 0.4817, 0.7989, 0.5672], ["H", "2i", 0.5029, 0.8109, 0.7254], ["O", "2i", 0.008, 0.1259, 0.8839], ["O", "2i", 0.1446, 0.376, 0.291], ["O", "2i", 0.204, 0.9124, 0.2176], ["O", "2i", 0.4171, 0.3918, 0.6283], ["N", "2i", 0.0278, 0.5807, 0.8345], ["N", "2i", 0.2501, 0.6532, 0.683], ["Br", "2i", 0.447, 0.3029, -0.0052]], "relaxed_in": "r²SCAN+rVV10", "starting_structure": "a measured one from the Crystallography Open Database"}, "ground_state": {"method": "r²SCAN+rVV10", "program": "dft", "energy_above_hull_meV_per_atom": 257, "magnetic_order": "none"}, "notes_on_the_results": {"notes": ["By Löwdin's projections, Br's p orbital along the axis of Vzz holds 1.22 electrons, and the two across it 1.96 each on average. These counts move charge from anions to cations, so they compare only between sites with like neighbours, and to about 0.03 electron. In our tests such counts followed large changes of a gradient, but not always those of about 10%.", "Where the asymmetry is near 1, Vzz's sign and axis say little.", "The remaining notes are on the crystal's structure and ground state.", "Its volume ends 7% smaller than in the measured structure from which it began. The calculation leaves out thermal and zero-point expansion."]}, "run_times": {"this_property": ["r²SCAN+rVV10 single point with electric field gradients (80 atoms, 60 k-points): 52 s on 16 vCPUs (Intel Xeon).", "r²SCAN+rVV10 single point (80 atoms, 60 k-points): 57 s on 16 vCPUs (AMD EPYC).", "Together these used 29 vCPU-minutes."]}}